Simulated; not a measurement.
{"formula": "HfAuZn", "space_group": "P6_3/mmc", "property": "relaxed structure and formation energy", "method": {"name": "r²SCAN", "program": "our DFT code", "known_error": "On alloys and other crystals with few anions or none in our tests, it missed measured formation enthalpies by 0.05 eV per atom and volumes by 1.5% on average. Its competing phases and elements may have used any of our builds. Put on one zero, their energies agreed within 0.13 meV per atom in nine of ten, but about one magnetic run in fifty ended in another state."}, "notes": ["A learned potential took the relaxation's first steps, and DFT finished it. No distortion of lower symmetry was looked for, except any that an order of spins or orbitals brings, so the crystal may be unstable against one.", "The values with spin–orbit coupling rest on a further run, with no atom moved. All the others leave it out. In our tests on six compounds, our DFT code and VASP differed by 0.01 eV per atom on average in the coupling's effect on the formation energy.", "The hull is built from a list of measured and predicted phases of these elements, in the same method. Most of those were relaxed by a learned potential and then loosely by DFT, which in a few left the potential's cell as it was.", "In our tests the cohesive energies of 22 transition metals missed by 0.4 eV per atom on average, and a compound carries its elements' errors in proportion.", "The states at the Fermi level are averaged over about 0.1 eV.", "The formation energy is relative to hcp Hf, fcc Au and hcp Zn."], "caution": "Some of these results are doubtful; see the notes after them.", "structure": {"cell": {"a": 4.682, "c": 5.652}, "sites": [["Hf", "2c", "1/3", "2/3", 0.25], ["Au", "2d", "1/3", "2/3", 0.75], ["Zn", "2a", 0, 0, 0]], "relaxed_in": "r²SCAN", "before_relaxation": {"source": "a calculated one, made by putting other elements into a structure from the Materials Project or the Crystallography Open Database and relaxing it with the learned potential PET-OMat", "space_group": "Cmcm", "cell": {"a": 4.311, "b": 9.392, "c": 5.407}, "sites": [["Hf", "4c", 0, 0.2979, 0.25], ["Au", "4c", 0, 0.6075, 0.25], ["Zn", "4a", 0, 0, 0]]}}, "values": {"formation_energy_eV_per_atom": -0.412, "energy_above_hull_meV_per_atom": 57, "cohesive_energy_eV_per_atom": 4.16, "band_gap_eV": 0.0, "states_at_fermi_level_per_eV_per_atom": 0.39, "unenhanced_sommerfeld_coefficient_mJ_per_K2_per_mol_of_atoms": 0.93, "density_g_per_cm3": 13.64, "volume_Å3_per_atom": 17.89, "magnetic_order": "none", "formation_energy_with_spin_orbit_eV_per_atom": -0.445, "band_gap_with_spin_orbit_eV": 0.0, "states_at_fermi_level_with_spin_orbit_per_eV_per_atom": 0.39, "dimensions_of_bonding": 3, "is_polar": false, "nearest_neighbours_Å": {"Hf–Au": 2.7, "Zn–Zn": 2.83}, "neighbours": {"Hf": "5 Au (3 at 2.70 and 2 at 2.83 Å) and 6 Zn at 3.05 Å", "Au": "5 Hf (3 at 2.70 and 2 at 2.83 Å) and 6 Zn at 3.05 Å", "Zn": "2 Zn at 2.83 Å, 6 Hf at 3.05 Å and 6 Au at 3.05 Å"}, "shortest_distances_of_other_pairs_Å": {"Hf–Hf": 3.91, "Au–Au": 3.91}, "lowest_mixture_of_other_formulas": [{"formula": "Hf7Au10", "space_group": "Cmce", "share_of_atoms": 0.567, "formation_energy_eV_per_atom": -0.603, "structure_is_from": "the Materials Project"}, {"formula": "Hf6Zn23", "space_group": "Fm-3m", "share_of_atoms": 0.351, "formation_energy_eV_per_atom": -0.219, "structure_is_from": "Alexandria"}, {"formula": "HfZn2", "space_group": "Fd-3m", "share_of_atoms": 0.082, "formation_energy_eV_per_atom": -0.288, "structure_is_from": "the Materials Project"}], "energy_above_that_mixture_meV_per_atom": 30}, "notes_on_the_results": {"notes": ["The crystal's relaxation moved far from the starting structure.", "The crystal's relaxation began in space group Cmcm with 6 atoms in the primitive cell, and ended within 0.03 Å of the higher symmetry of space group P6_3/mmc.", "The crystal lies 57 meV per atom above another structure of this formula, one from OQMD in space group P-62m. That structure has a formation energy of −0.469 eV per atom and 17.8 Å³ per atom, and is listed with 9 atoms in its primitive cell. On its own mesh of k-points, that structure's gap is zero in r²SCAN.", "No lower state came from starting with parallel or opposed spins."]}, "run_times": {"relaxation_and_ground_state": ["Our DFT code, r²SCAN single point, 10 runs: from 11 s (6 atoms, 96 k-points, spin-polarised) to 61 s (12 atoms, 192 k-points, spin-polarised, light settings) on 4 vCPUs (Intel Xeon), summing to 4.7 min.", "Our DFT code, r²SCAN relaxation, 2 runs (6 atoms): 28 s (864 k-points, 7 steps) and 50 s (384 k-points, 13 steps) on 4 vCPUs.", "Our DFT code, r²SCAN relaxation (6 atoms, 384 k-points, 6 steps): 17 s on 16 vCPUs (AMD EPYC).", "Our DFT code, r²SCAN single point with band energies (6 atoms, 480 k-points, bands at 329 k-points): 34 s on 4 vCPUs (Intel Xeon 6975P-C).", "Our DFT code, r²SCAN single point with density of states (6 atoms, 180 k-points, 1,440-point k-mesh for the density of states): 9 s on 4 vCPUs (Intel Xeon 6975P-C).", "Our DFT code, r²SCAN+SOC single point with density of states (6 atoms, 180 k-points, 1,440-point k-mesh for the density of states): 45 s on 4 vCPUs (AMD EPYC 9R45).", "Together these used 35 vCPU-minutes."]}}